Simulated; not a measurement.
{"formula": "LiPuRuRh", "space_group": "F-43m", "property": "magnetic ground state among collinear orders", "method": {"name": "r²SCAN", "program": "dft", "known_error": "On compounds of Ce, Yb and the actinides in our tests, it told rightly whether a magnet has a net moment or is an antiferromagnet in 29 of 41, and gave moments to 30 of 43 that have no magnetic order."}, "notes": ["The moments are spins alone, and a site's is that within a sphere whose radius is about 0.4 of its atom's shortest bond.", "The values with spin–orbit coupling rest on a further run, with no atom moved and the spins started along c. All the others leave it out. A small change in an actinide's spin doesn't show that the coupling matters little.", "The polarisation is averaged over about 0.1 eV.", "A partly filled 5f shell has several states in r²SCAN, and a calculation can end in one that is up to 0.1 eV per atom above the lowest, with another gap and another ranking of the magnetic orders. In our tests, r²SCAN's volumes for metals with moments on plutonium ran from 6% too small to 10% too large.", "The moments on plutonium are the spins alone, without the orbital moment, which opposes the spin and is usually as large or larger. The real moments on plutonium, and their order, may be quite different, and in many such metals they vanish. With five 5f electrons plutonium's real moment is about 1 μB at most, and with six it is zero, so a larger spin here doesn't mean a larger real moment.", "The fillings of the 5f orbitals in these states weren't compared, so some of the difference between them may not be a coupling of the spins.", "The magnetic orders were compared without spin–orbit coupling, which is strong on Ru, and can change which is lowest.", "r²SCAN can give a metal moments that are too large, or that the real one lacks, and can choose the wrong order."], "caution": "Some of these results are doubtful; see the notes after them.", "structure": {"cell": {"a": 6.308}, "sites": [["Li", "4a", 0, 0, 0], ["Pu", "4b", 0.5, 0.5, 0.5], ["Ru", "4c", 0.25, 0.25, 0.25], ["Rh", "4d", 0.75, 0.75, 0.75]], "relaxed_in": "r²SCAN", "starting_structure": "a calculated one from the Open Quantum Materials Database"}, "values": {"magnetic_order": "ferrimagnetic", "kind_of_order_is_decided_in_this_method": true, "net_moment_μB_per_formula_unit": 3.99, "magnetisation_T": 0.74, "site_moments_μB": {"Li": 0.04, "Pu": 4.42, "Ru": -0.76, "Rh": -0.36}, "spin_polarisation_at_fermi_level_percent": 93, "with_spin_orbit": {"sizes_of_spin_moments_μB": {"Pu": 4.08, "Ru": 0.63, "Rh": 0.3}, "net_spin_moment_μB_per_formula_unit": 3.78}, "without_it_on_the_same_k_points": {"sizes_of_spin_moments_μB": {"Pu": 4.42, "Ru": 0.75, "Rh": 0.36}, "net_spin_moment_μB_per_formula_unit": 3.99}, "list_of_orders": [{"order": "parallel spins on Pu with Ru opposed", "energy_meV_per_magnetic_atom": 0}, {"order": "spins opposed in 1/4 of the Pu–Pu pairs at 4.46 Å and half at 6.31 Å", "energy_meV_per_magnetic_atom": 104}, {"order": "spins opposed in 2/3 of the Pu–Pu pairs at 4.46 Å and 1/3 at 6.31 Å", "energy_meV_per_magnetic_atom": 126}, {"order": "spins opposed in half of the Pu–Pu pairs at 4.46 Å and all at 6.31 Å", "energy_meV_per_magnetic_atom": 128}]}, "ground_state": {"method": "r²SCAN", "program": "dft", "energy_above_hull_meV_per_atom": 52}, "notes_on_the_results": {"notes": ["By their coarse meshes of k-points, the list's energies can be several meV off.", "This is the lowest state found from six collinear starts. The list's distances and energies, per Pu, are from rougher runs with fewer k-points, on the structure relaxed from parallel spins. With the two compared states relaxed and with the full k-points, the best other state of short period whose large spins aren't parallel (spins opposed in half of the pairs at 4.46 Å and all at 6.31 Å) lies 135 meV per Pu higher. An order that turns over less often, as with two layers up and two down, or unevenly, as with one spin in four, lies closer to parallel spins, at +104 meV per Pu in the rougher runs, but isn't counted as the best other state. At least one more order whose period is longer than the shortest in its direction lies closer too, and isn't counted either. The list leaves out further states, from +132 up.", "It isn't a half-metal: the minority spin has a gap of 0.25 eV, but the Fermi level lies 0.06 eV above it. DFT can miss strong correlation in the 5f bands of plutonium, so the real states at the Fermi level may be quite different.", "Spin–orbit coupling takes the ground state's density of states at the Fermi level from 0.86 to 1.15 per eV per atom. So large a change may come from a sharp peak, and is then unreliable."]}}